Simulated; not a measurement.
{"formula": "C10H8N2O8Se2V2", "space_group": "P-1", "property": "magnetic ground state among collinear orders", "method": {"name": "r²SCAN+rVV10", "program": "dft", "known_error": "On insulators without a U in our tests, it told rightly whether a magnet has a net moment or is an antiferromagnet in 124 of 135, missed measured ordered moments by 0.4 μB on average, and gave an order to 9 of 22 that really have none. Its competing phases and elements may have used any of our builds. Put on one zero, their energies agreed within 0.13 meV per atom in nine of ten, but about one magnetic run in fifty ended in another state."}, "notes": ["The moments are spins alone, and a site's is that within a sphere whose radius is about 0.4 of its atom's shortest bond.", "A label such as V1 counts that element's sites, in the structure's order.", "Without a U, the gap in r²SCAN+rVV10 of a compound with moments on an open d shell can be several times too narrow."], "caution": "Some of these results are doubtful; see the notes after them.", "structure": {"cell": {"a": 7.048, "b": 10.835, "c": 10.909, "alpha": 115.17, "beta": 106.62, "gamma": 93.54}, "sites": [["N", "2i", 0.0134, 0.3064, 0.1138], ["N", "2i", 0.0319, 0.804, 0.5731], ["H", "2i", 0.0429, 0.4045, 0.5774], ["H", "2i", 0.1028, 0.8951, 0.9362], ["H", "2i", 0.1355, 1.0095, 0.7279], ["H", "2i", 0.1559, 0.5074, 0.1788], ["H", "2i", 0.2266, 0.0616, 0.178], ["H", "2i", 0.2843, 0.544, 0.528], ["H", "2i", 0.472, 0.9786, 0.8431], ["H", "2i", 0.4962, 0.4801, 0.2892], ["V", "2i", 0.2594, 0.1738, 0.5334], ["V", "2i", 0.2687, 0.6784, 0.0094], ["C", "2i", 0.035, 0.1839, 0.1137], ["C", "2i", 0.0738, 0.676, 0.5186], ["C", "2i", 0.1754, 0.9084, 0.6876], ["C", "2i", 0.1788, 0.4094, 0.1787], ["C", "2i", 0.2196, 0.16, 0.1753], ["C", "2i", 0.2567, 0.6483, 0.5776], ["C", "2i", 0.3637, 0.8894, 0.7508], ["C", "2i", 0.3693, 0.3933, 0.2418], ["C", "2i", 0.3931, 0.2659, 0.2399], ["C", "2i", 0.4077, 0.7571, 0.6962], ["O", "2i", 0.1631, 0.231, 0.6942], ["O", "2i", 0.1646, 0.7536, 0.1656], ["O", "2i", 0.1953, 0.9968, 0.3651], ["O", "2i", 0.1978, 0.4909, 0.8555], ["O", "2i", 0.3893, 0.2974, 0.5307], ["O", "2i", 0.4098, 0.79, 0.9969], ["O", "2i", 0.4725, 0.1036, 0.6363], ["O", "2i", 0.4723, 0.6144, 0.126], ["Se", "2i", 0.2858, 0.3509, 0.8697], ["Se", "2i", 0.2848, 0.8487, 0.3491]], "relaxed_in": "r²SCAN+rVV10", "starting_structure": "a measured one from the Crystallography Open Database"}, "values": {"magnetic_order": "antiferromagnetic", "kind_of_order_is_decided_in_this_method": true, "net_moment_μB_per_formula_unit": 0.0, "site_moments_μB": {"V1": [0.66, -0.66], "V2": [0.65, -0.65], "O5": [0.1, -0.1], "O6": [0.1, -0.1]}, "list_of_orders": [{"order": "the ground state's order (spins opposed in none of the V1–V2 pairs at 4.64 Å, all of the V1–V1 pairs at 4.75 Å, all of the V2–V2 pairs at 5.14 Å, all of the V1–V1 pairs at 5.18 Å and all of the V1–V2 pairs at 6.91 Å)", "energy_meV_per_magnetic_atom": -2.6}, {"order": "spins opposed in none of the V1–V2 pairs at 4.64 Å, none of the V1–V1 pairs at 4.75 Å, none of the V2–V2 pairs at 5.14 Å, all of the V1–V1 pairs at 5.18 Å and none of the V1–V2 pairs at 6.91 Å", "energy_meV_per_magnetic_atom": -2.6}, {"order": "spins opposed in none of the V1–V2 pairs at 4.64 Å, all of the V1–V1 pairs at 4.75 Å, all of the V2–V2 pairs at 5.14 Å, all of the V1–V1 pairs at 5.18 Å and none of the V1–V2 pairs at 6.91 Å", "energy_meV_per_magnetic_atom": -2.1}, {"order": "spins opposed in all of the V1–V2 pairs at 4.64 Å, all of the V1–V1 pairs at 4.75 Å, all of the V2–V2 pairs at 5.14 Å, all of the V1–V1 pairs at 5.18 Å and all of the V1–V2 pairs at 6.91 Å", "energy_meV_per_magnetic_atom": -1.8}, {"order": "parallel spins", "energy_meV_per_magnetic_atom": 0}]}, "ground_state": {"method": "r²SCAN+rVV10", "program": "dft", "energy_above_hull_meV_per_atom": 292}, "notes_on_the_results": {"notes": ["By their coarse meshes of k-points, the list's energies can be several meV off.", "Spins are parallel out to 4.64 Å, and opposed in all of the V1–V1 pairs at 4.75 Å and in all of the V2–V2 pairs at 5.14 Å. The spins form (011) layers 2.2 to 3.3 Å apart, two up and two down.", "This is the lowest state found from 35 collinear starts. The list's distances and energies, per V, are from rougher runs with fewer k-points, on the structure relaxed from parallel spins. With the two compared states relaxed and with the full k-points, this state lies 2.6 meV per V below parallel spins. The list leaves out further states, from −2.0 up."]}}